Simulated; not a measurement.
{"material": "amorphous La₂₉Hf₂₆Al₂₄Zr₂₁ oxynitride with 6% N", "family": "amorphous high-κ oxides", "design": {"base": "Hf", "second": "Al", "second_percent": 24, "third": "La", "third_percent": 29, "fourth": "Zr", "fourth_percent": 21, "nitrogen": 6}, "nominal_atomic_percent": {"Al": 8.94, "Hf": 9.69, "La": 10.8, "N": 3.76, "O": 58.98, "Zr": 7.82}, "method": "One cell of this glass, which learned potentials quenched from the melt and DFT then relaxed. One cell's values scatter about the glass's. Springs kept the hot anions from pairing. So fast a quench leaves more disorder than a real glass has, and the composition may really crystallise or unmix. VASP then calculated the cells in r²SCAN+rVV10 at one k-point, without spin. A cell counts as relaxed if no force is over 0.15 eV/Å. A learned potential proposes how the ions follow a strain or a field, and directions in which it slides are pinned. That can leave one cell's modulus a fifth too high. The moduli are Voigt's averages, an upper bound. Neighbours are counted within 1.32 times the cation's usual distance to its three nearest anions, and their means are over the cations. The mean bond length averages each kind of bond's median. The formation energy is from the elements' crystals and molecules, whose runs had their own cutoff and k-meshes, with no correction. The electrons' responses are plain r²SCAN's. The spectrum is of independent electrons on a finer mesh, with the empty bands raised by HSE06's shift. Tauc's line is fitted where α is 30,000 to 200,000 per cm, and no gap is given where it ends well below the cells' lowest transitions. The index is at 633 nm, from ε∞ in a finite field, with that spectrum's dispersion.", "check_against_measurements": {"summary": "Against measurements on dense films and bulk glasses of oxides and oxynitrides, this method's mean error, and its root-mean-square error in a change, were: density 1% low and 5% (45 cases); Young's modulus 18% low and 21% (29 cases); index 1% high and 3% (34 cases); dielectric constant κ 3% low and 37% (76 cases); Tauc gap 13% low and 23% (31 cases, and 1 with no value). Over amorphous materials of all sorts, they were 1% high and 2% for 50 bond lengths, and 1% high and 13% for 53 coordination numbers. No formation energy or thermal conductivity was compared.", "properties": {"density": {"bar": "met", "least_change_taken_as_resolved": "12%"}, "Young's modulus": {"bar": "missed, with an error in a change of 21% (23% among films), against a bar of 11% and 64% for predicting no change", "least_change_taken_as_resolved": "26%"}, "refractive index": {"bar": "missed, with an error in a change of 4.1% among films, against a bar of 3.5% and 19% for predicting no change", "least_change_taken_as_resolved": "7%"}, "dielectric constant κ": {"bar": "missed, with an error in a change of 37% (45% among films), against a bar of 15% and 90% for predicting no change", "least_change_taken_as_resolved": "57%"}, "Tauc gap": {"bar": "missed, with an error in a change of 23%, against a bar of 9% and 39% for predicting no change", "least_change_taken_as_resolved": "26%"}, "mean bond length": {"bar": "missed, with an error in a change of 2.7% among films, against a bar of 2% and 22% for predicting no change", "least_change_taken_as_resolved": "4%"}, "mean coordination number": {"bar": "missed, with an error in a change of 13% (15% among films), against a bar of 10% and 69% for predicting no change", "least_change_taken_as_resolved": "17%"}}}, "atoms_in_the_cell": {"Al": 9, "Hf": 10, "La": 11, "N": 4, "O": 60, "Zr": 8}, "density_g_per_cm3": 6.27, "youngs_modulus_gpa": 119.965, "mean_coordination": 5.868, "mean_bond_length_angstrom": 2.196, "formation_energy_ev_per_atom": -3.496, "static_dielectric_constant": 18.296, "refractive_index": 2.035, "tauc_gap_ev": 4.675, "bulk_modulus_gpa": 102.912, "shear_modulus_gpa": 45.939, "electronic_dielectric_constant": 4.012, "hse06_gap_between_levels_at_gamma_ev": 4.107, "failures": [], "structure_from_the_learned_potential": {"cubic_cell_side_angstrom": 11.197, "positions_angstrom": {"Al": [[8.647, 7.537, 1.786], [8.793, 1.131, 9.521], [8.39, 4.687, 4.202], [11.196, 3.485, 8.976], [0.72, 9.736, 2.006], [9.354, 9.759, 11.152], [2.615, 1.608, 8.799], [6.16, 11.105, 8.69], [5.57, 9.079, 7.329]], "Hf": [[3.418, 1.837, 2.71], [5.611, 1.809, 10.915], [4.613, 3.298, 7.454], [8.387, 8.127, 4.89], [9.765, 0.063, 4.164], [6.439, 2.317, 4.161], [5.448, 7.551, 4.336], [3.267, 5.21, 4.64], [2.17, 9.363, 8.273], [2.583, 3.939, 10.898]], "La": [[0.442, 7.359, 10.55], [6.152, 10.316, 2.29], [1.141, 2.69, 5.374], [11.041, 5.973, 6.901], [3.384, 7.158, 1.586], [0.336, 1.293, 0.431], [9.062, 4.875, 10.961], [6.495, 8.072, 10.51], [7.188, 5.85, 7.162], [8.944, 2.566, 6.931], [1.981, 8.939, 4.718]], "N": [[6.927, 8.694, 3.645], [8.001, 8.991, 0.871], [7.689, 3.639, 2.833], [1.433, 2.649, 9.749]], "O": [[4.875, 5.871, 3.248], [7.041, 1.295, 9.318], [10.118, 0.896, 2.347], [2.387, 11.151, 9.346], [5.277, 6.554, 8.618], [0.186, 10.166, 3.635], [9.972, 3.033, 0.818], [7.831, 0.91, 3.683], [0.055, 3.318, 7.24], [4.014, 8.539, 7.928], [2.153, 2.748, 1.36], [9.355, 0.324, 10.915], [5.359, 10.857, 7.098], [9.632, 2.671, 9.347], [9.12, 4.807, 7.251], [5.008, 0.69, 3.901], [7.566, 3.558, 5.372], [4.516, 3.605, 0.125], [6.977, 1.06, 1.002], [9.566, 8.807, 9.636], [2.026, 5.003, 6.203], [5.21, 6.129, 0.378], [6.873, 9.454, 8.517], [2.001, 10.862, 1.431], [3.07, 3.297, 4.168], [9.111, 0.254, 8.041], [6.257, 8.01, 6.174], [7.562, 6.18, 4.734], [11.011, 5.193, 9.467], [5.376, 2.143, 5.992], [4.662, 9.033, 0.752], [3.602, 4.646, 8.921], [7.575, 6.135, 1.599], [9.54, 7.786, 3.308], [6.295, 3.816, 8.32], [4.095, 8.731, 3.481], [6.915, 3.643, 0.058], [1.308, 8.111, 2.309], [2.474, 0.824, 4.273], [2.734, 10.308, 6.485], [5.151, 3.024, 2.735], [10.153, 4.963, 4.169], [7.433, 5.999, 9.762], [9.038, 7.628, 6.871], [4.706, 4.965, 6.312], [4.29, 0.896, 1.031], [2.04, 5.753, 0.179], [10.97, 9.605, 0.583], [9.064, 9.946, 5.563], [10.197, 6.612, 1.162], [4.312, 2.035, 9.164], [2.877, 1.93, 7.024], [0.284, 9.433, 7.576], [2.341, 8.812, 10.36], [5.181, 10.942, 10.135], [3.602, 7.147, 5.548], [1.968, 5.75, 3.225], [0.389, 7.293, 4.976], [1.739, 7.248, 8.167], [10.334, 1.505, 5.285]], "Zr": [[3.951, 0.578, 5.722], [3.428, 10.393, 11.152], [8.54, 2.041, 1.786], [5.605, 4.967, 9.923], [0.03, 6.456, 3.2], [6.132, 4.701, 1.808], [9.512, 9.477, 7.721], [3.524, 6.433, 7.56]]}}, "structure_relaxed_by_dft": {"cubic_cell_side_angstrom": 11.198, "positions_angstrom": {"Al": [[8.643, 7.525, 1.792], [8.785, 1.146, 9.529], [8.384, 4.679, 4.187], [11.194, 3.495, 8.98], [0.718, 9.749, 2.005], [9.345, 9.774, 11.159], [2.611, 1.606, 8.804], [6.166, 11.114, 8.689], [5.576, 9.08, 7.337]], "Hf": [[3.413, 1.824, 2.71], [5.61, 1.814, 10.919], [4.61, 3.29, 7.453], [8.393, 8.126, 4.903], [9.762, 0.05, 4.163], [6.436, 2.304, 4.153], [5.455, 7.545, 4.346], [3.278, 5.213, 4.641], [2.172, 9.362, 8.278], [2.584, 3.942, 10.897]], "La": [[0.455, 7.372, 10.563], [6.129, 10.306, 2.294], [1.137, 2.692, 5.371], [11.058, 5.979, 6.902], [3.395, 7.156, 1.583], [0.344, 1.293, 0.423], [9.064, 4.866, 10.964], [6.503, 8.083, 10.511], [7.196, 5.837, 7.155], [8.958, 2.569, 6.93], [1.987, 8.924, 4.701]], "N": [[6.93, 8.702, 3.657], [7.997, 8.983, 0.878], [7.682, 3.616, 2.829], [1.43, 2.653, 9.751]], "O": [[4.878, 5.856, 3.248], [7.036, 1.308, 9.325], [10.134, 0.88, 2.347], [2.384, 11.15, 9.347], [5.302, 6.566, 8.613], [0.182, 10.154, 3.64], [9.975, 3.028, 0.833], [7.838, 0.896, 3.683], [0.061, 3.326, 7.243], [4.022, 8.542, 7.949], [2.153, 2.749, 1.351], [9.32, 0.343, 10.937], [5.359, 10.859, 7.099], [9.633, 2.68, 9.355], [9.131, 4.807, 7.279], [5.001, 0.69, 3.886], [7.571, 3.553, 5.371], [4.521, 3.615, 0.126], [6.96, 1.047, 1.009], [9.556, 8.823, 9.646], [2.025, 5.005, 6.193], [5.22, 6.128, 0.37], [6.881, 9.465, 8.517], [2.001, 10.879, 1.443], [3.057, 3.313, 4.128], [9.107, 0.266, 8.048], [6.276, 8.023, 6.173], [7.555, 6.177, 4.719], [11.017, 5.2, 9.483], [5.369, 2.142, 5.977], [4.66, 9.031, 0.74], [3.62, 4.657, 8.92], [7.59, 6.111, 1.614], [9.537, 7.793, 3.309], [6.298, 3.803, 8.312], [4.106, 8.725, 3.475], [6.914, 3.634, 0.049], [1.289, 8.11, 2.268], [2.464, 0.83, 4.279], [2.746, 10.279, 6.476], [5.15, 3.011, 2.724], [10.151, 4.96, 4.156], [7.435, 6.001, 9.762], [9.04, 7.623, 6.88], [4.698, 4.96, 6.318], [4.278, 0.9, 1.015], [2.042, 5.755, 0.19], [10.964, 9.645, 0.582], [9.057, 9.95, 5.572], [10.196, 6.61, 1.164], [4.299, 2.047, 9.181], [2.882, 1.921, 7.033], [0.28, 9.442, 7.596], [2.338, 8.811, 10.366], [5.179, 10.944, 10.128], [3.623, 7.155, 5.558], [1.979, 5.801, 3.25], [0.364, 7.313, 4.973], [1.742, 7.251, 8.16], [10.334, 1.5, 5.278]], "Zr": [[3.948, 0.566, 5.719], [3.431, 10.403, 11.147], [8.546, 2.008, 1.781], [5.615, 4.967, 9.916], [0.023, 6.461, 3.187], [6.124, 4.682, 1.805], [9.507, 9.481, 7.726], [3.538, 6.443, 7.571]]}}, "run_times": ["melt and quench on the learned potential PET-MAD-S 1.6 (with VASP's single points, to correct its pressure), 6 runs (97 to 102 atoms): 3,882 to 5,061 s each on 4 vCPUs (Intel Xeon).", "r²SCAN+rVV10 relaxation in VASP, 6 runs (97 to 102 atoms): 356 to 609 s each on 16 vCPUs (AMD EPYC, Intel Xeon).", "r²SCAN response to a field in VASP, 4 runs (102 atoms): 2,538 to 3,317 s each on 16 vCPUs (AMD EPYC).", "r²SCAN+rVV10 force constants in VASP, 4 runs (102 atoms): 740 to 1,702 s each on 16 vCPUs (AMD EPYC).", "r²SCAN+rVV10 elastic constants in VASP, 6 runs (97 to 102 atoms): 1,021 to 2,567 s each on 16 vCPUs (AMD EPYC, Intel Xeon).", "HSE06 levels in VASP, 4 runs (102 atoms): 275 to 439 s each on 16 vCPUs (AMD EPYC).", "r²SCAN optical spectrum in VASP, 4 runs (102 atoms): 582 to 1,305 s each on 16 vCPUs (AMD EPYC, Intel Xeon)."]}